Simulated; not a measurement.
{"formula": "HfMnAs2", "space_group": "P-6m2", "property": "band gap", "method": {"name": "HSE06, without phonons or spin–orbit coupling", "program": "dft", "known_error": "In our tests HSE06 closed several narrow gaps, of up to 0.3 eV, and an optical one of 0.75 eV. A zero can also be false where the real crystal has a lower symmetry."}, "notes": ["The run keeps the crystal's symmetry, so it could miss a gap that needs orbitals or charges to order.", "The remaining notes are on the crystal's structure and ground state.", "r²SCAN can give a metal moments that are too large, or that the real one lacks, and can choose the wrong order."], "values": {"band_gap_eV": 0.0}, "structure": {"cell": {"a": 3.789, "c": 12.165}, "sites": [["Hf", "2g", 0, 0, 0.3655], ["Mn", "2h", "1/3", "2/3", 0.1235], ["As", "1a", 0, 0, 0], ["As", "1d", "1/3", "2/3", 0.5], ["As", "2i", "2/3", "1/3", 0.2365]], "relaxed_in": "r²SCAN", "starting_structure": "a calculated one from the Open Quantum Materials Database"}, "ground_state": {"method": "r²SCAN", "program": "dft", "energy_above_hull_meV_per_atom": 98, "band_gap_eV": 0.0, "band_gap_with_spin_orbit_eV": 0.0, "magnetic_order": "antiferromagnetic"}, "notes_on_the_results": {"notes": ["The remaining notes are on the crystal's structure and ground state.", "The crystal lies 98 meV per atom above another structure of this formula, one from our own calculations in space group P-3m1."]}, "run_times": {"this_property": ["HSE06 single point with band energies (16 atoms, 98 k-points, bands at 12 k-points, spin-polarised): 5.9 min on 32 vCPUs (Intel Xeon).", "HSE06 single point (16 atoms, 98 k-points, spin-polarised): 94 s on 16 vCPUs (Intel Xeon).", "Together these used 3.6 vCPU-hours."]}}